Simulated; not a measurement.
{"formula": "C11H12O6", "space_group": "P-1", "property": "band gap", "method": {"name": "HSE06, without phonons or spin–orbit coupling, but for the values that name the coupling", "program": "dft", "known_error": "In our tests on crystals of molecules or rare-gas atoms, HSE06's gap was 2 to 4.6 eV narrower than our G₀W₀'s and 3.8 narrower than one measured band gap, though 0.3 above one edge of absorption."}, "notes": ["Coordinates of k are in the reciprocal axes of the conventional cell."], "caution": "The crystal's structure or ground state is in some doubt; see the notes after the results.", "values": {"band_gap_eV": 4.03, "gap_type": "indirect", "valence_top_at": "zone-boundary point k = (0, 0.5, −0.5)", "conduction_bottom_at": "Γ", "least_direct_gap_eV": 4.08, "least_direct_gap_at": "zone-boundary point k = (0, 0.5, −0.5)", "band_gap_with_spin_orbit_eV": 4.03}, "structure": {"cell": {"a": 7.054, "b": 7.66, "c": 10.147, "alpha": 104.91, "beta": 107.08, "gamma": 87.29}, "sites": [["C", "2i", -0.0127, 0.2025, 0.4212], ["C", "2i", 0.0568, 0.7022, 0.4547], ["C", "2i", 0.0494, 0.4101, 0.8162], ["C", "2i", 0.0909, 0.3307, 0.68], ["C", "2i", 0.0913, 0.028, 0.1763], ["C", "2i", 0.1778, 0.1431, 0.4279], ["C", "2i", 0.2855, 0.273, 0.6813], ["C", "2i", 0.3848, 0.6776, 0.5975], ["C", "2i", 0.3273, 0.1815, 0.5578], ["C", "2i", 0.4588, 0.3136, 0.8141], ["C", "2i", 0.4715, 0.1811, 0.9015], ["H", "2i", -0.0394, 0.9492, 0.1662], ["H", "2i", 0.1216, 0.4526, 0.0867], ["H", "2i", 0.1283, 0.83, 0.6787], ["H", "2i", 0.0484, 0.1604, 0.1574], ["H", "2i", 0.167, -0.0442, 0.1001], ["H", "2i", 0.3348, 0.6156, 0.6676], ["H", "2i", 0.412, 0.8223, 0.6445], ["H", "2i", 0.4033, 0.8728, 0.9223], ["H", "2i", 0.4041, 0.6977, 0.2172], ["H", "2i", 0.5202, 0.6155, 0.5807], ["H", "2i", 0.4599, 0.45, 0.881], ["H", "2i", 0.4773, 0.1415, 0.5609], ["O", "2i", 0.1092, 0.4905, 0.1863], ["O", "2i", 0.157, 0.3835, 0.93], ["O", "2i", 0.2409, 0.6437, 0.4597], ["O", "2i", 0.2324, 0.0489, 0.3136], ["O", "2i", 0.3853, 0.0322, 0.8518], ["O", "2i", 0.4089, 0.7686, 0.968]], "relaxed_in": "r²SCAN+rVV10", "starting_structure": "a measured one from the Crystallography Open Database"}, "ground_state": {"method": "r²SCAN+rVV10", "program": "dft", "energy_above_hull_meV_per_atom": 210, "band_gap_eV": 3.26, "magnetic_order": "none"}, "notes_on_the_results": {"notes": ["Spin–orbit coupling doesn't change the gap in r²SCAN on this structure, and so is taken not to change HSE06's.", "The remaining notes are on the crystal's structure and ground state.", "The crystal's relaxation moved far from the starting structure.", "Its volume ends 8% smaller than in the measured structure from which it began. The calculation leaves out thermal and zero-point expansion."]}, "run_times": {"this_property": ["HSE06 single point with band energies (58 atoms, 12 k-points, bands at 6 k-points): 23 s on 16 vCPUs (AMD EPYC).", "r²SCAN single point, 2 runs (58 atoms): 8 s (24 k-points) and 12 s (84 k-points) on 16 vCPUs (AMD EPYC).", "r²SCAN single point with band energies, 3 runs (58 atoms, 24 k-points): from 14 s (bands at 30 k-points) to 26 s (bands at 107 k-points) on 16 vCPUs, summing to 59 s.", "r²SCAN+SOC single point with band energies (58 atoms, 24 k-points, with a search for the band edges over many further k-points): 26 s on 16 vCPUs (AMD EPYC).", "Together these used 34 vCPU-minutes.", "Of these, the runs added for a study of the band edges with spin–orbit coupling (methods run: r²SCAN, r²SCAN+SOC) used 28 vCPU-minutes.", "A calculation may also rest on runs that weren't added for it."]}}